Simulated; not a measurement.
{"formula": "V3Sn", "space_group": "Pm-3n", "property": "relaxed structure and ground state", "method": {"name": "r²SCAN+rVV10", "program": "dft", "spin_orbit_shift_from": {"band gap": "r²SCAN+rVV10+SOC", "formation energy": "r²SCAN+rVV10+SOC"}, "in_general": "The crystal is relaxed with density functional theory in a plane-wave PAW code, using r²SCAN+rVV10, with spin. That is r²SCAN, a meta-GGA functional, with the nonlocal rVV10 term for dispersion forces. DFT starts from a learned potential's guess (PET-MAD or PET-OMat) where that lies near the starting structure, and from the starting structure too where the guess goes far. A few collinear magnetic orders are tried wherever a moment survives, and the relaxation keeps the starting symmetry unless such an order lowers it. All this is at 0 K, for perfectly ordered crystals, without zero-point energy, spin–orbit coupling or a Hubbard U.", "caveats": ["In our tests, without rVV10, r²SCAN made most magnetic metals' net moments too large, a few by over half. A weak moment can be several times too large, and even a large one may not be real."]}, "notes": ["In our tests, without rVV10, r²SCAN made most magnetic metals' net moments too large, a few by over half. A weak moment can be several times too large, and even a large one may not be real."], "values": {"volume_Å3_per_atom": 15.68, "density_g_per_cm3": 7.19, "formation_energy_eV_per_atom": -0.164, "cohesive_energy_eV_per_atom": 4.73, "band_gap_eV": 0.0, "formation_energy_with_spin_orbit_eV_per_atom": -0.164, "band_gap_with_spin_orbit_eV": 0.0, "magnetic_order": "antiferromagnetic", "net_spin_moment_μB_per_formula_unit": 0.0, "largest_atomic_spin_moment_μB": 1.45}, "structure": {"cell": {"a": 5.006}, "sites": [["V", "6c", 0.25, 0, 0.5], ["Sn", "2a", 0, 0, 0]], "relaxed_in": "r²SCAN+rVV10", "starting_structure": "a measured one from the Crystallography Open Database", "before_relaxation": {"space_group": "Pm-3n", "cell": {"a": 4.97}, "sites": [["V", "6c", 0.25, 0, 0.5], ["Sn", "2a", 0, 0, 0]]}}, "measured": ["Measured at an unlisted temperature: a = 4.970 Å (Kanematsu, Transactions of the Japan Institute of Metals, 1986; COD 1540204). The relaxed volume is 2.2% larger."], "notes_on_the_results": {"notes": ["Relaxed V₃Sn: space group Pm-3n, 8 atoms in the primitive cell, 15.68 Å³ per atom, 7.19 g/cm³", "Neighbours: V has 10 V (2 at 2.50 and 8 at 3.07 Å) and 4 Sn at 2.80 Å. Sn has 12 V at 2.80 Å [icosahedron].", "Formation energy: −0.164 eV per atom, from bcc V (space group Im-3m) and grey Sn (space group Fd-3m).", "Magnetism: antiferromagnetic, with no net moment. Spins are opposed in all of the V–V pairs at 2.50 Å and in half at 3.07 Å. The spins form alternating (111) layers, 1.4 Å apart. The moments within atomic spheres, whose radii are about 0.4 of each atom's shortest bond and so grow with it, are V ±1.45 μB.", "This is the lowest state found from 19 collinear starts. On one structure close to the final one, rougher runs with fewer k-points give the states these energies in meV per V, by the share of V–V pairs that are opposed: this order (all at 2.50 Å), −60; 2/3 at 2.50 Å, −40; half at 2.50 Å (0.3 μB on V), −0.3; parallel (0.1 μB on V), 0. With each relaxed and with the full k-points, this state lies 43 meV per V below the state without moments.", "This order strains the crystal by up to 0.3% and shifts atoms by up to 0.04 Å, which is averaged out in the structure above.", "Band gap (r²SCAN+rVV10): none, or under 0.05 eV, as the valence and conduction bands touch or nearly do. They are at most 0.02 eV apart, and the search goes no further. The density of states at the Fermi level, averaged over about 0.1 eV, is 0.16 per eV per atom.", "Band gap in r²SCAN+rVV10, with spin–orbit coupling: none, or at most 0.02 eV. Without it there is none, or at most 0.02 eV. The coupling hardly changes the density of states at the Fermi level.", "Spin moments in μB with the coupling (and without it, on the same k-mesh), given without their signs, and started from the ground state's own along c: V 1.45 (1.45). Orbital moments aren't counted.", "In r²SCAN+rVV10 the coupling hardly changes the formation energy."]}, "run_times": {"this_calculation": ["r²SCAN+rVV10 single point, 16 runs (8 atoms): from 4 s (256 k-points, light settings) to 43 s (256 k-points, spin-polarised, light settings) on 4 vCPUs (AMD EPYC), summing to 4.0 min.", "r²SCAN+rVV10 single point, 7 runs (spin-polarised): from 6 s (16 atoms, 128 k-points, light settings) to 19 s (8 atoms, 686 k-points) on 16 vCPUs, summing to 72 s.", "r²SCAN+rVV10 relaxation, 5 runs (8 atoms, 500 k-points, spin-polarised): from 7 s (5 steps) to 37 s (8 steps) on 16 vCPUs, summing to 78 s.", "r²SCAN+rVV10 single point with band energies, 4 runs (8 atoms, 686 k-points, spin-polarised): from 11 s (bands at 43 k-points) to 34 s (bands at 667 k-points) on 16 vCPUs, summing to 86 s.", "r²SCAN+rVV10 single point with density of states (8 atoms, 128 k-points, 1,024-point k-mesh for the density of states, spin-polarised): 16 s on 16 vCPUs (AMD EPYC).", "r²SCAN+rVV10+SOC single point with density of states (8 atoms, 128 k-points, 1,024-point k-mesh for the density of states): 2.9 min on 16 vCPUs (AMD EPYC).", "r²SCAN+rVV10+SOC single point with band energies (8 atoms, 128 k-points, bands at 11 k-points): 2.1 min on 16 vCPUs (Intel Xeon).", "Together these used 2.7 vCPU-hours."]}}